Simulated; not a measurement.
{"formula": "La2Ir5Ga4", "space_group": "Fmmm", "property": "electric field gradients and quadrupole couplings", "method": {"name": "r²SCAN", "program": "dft", "known_error": "These runs use's own PAW data, which differ from the ground state's."}, "notes": ["The gradients are for atoms at rest. Vzz is the tensor's principal value of largest size. A coupling is the size of eQVzz/h, for the isotope's tabulated quadrupole moment Q (Stone, IAEA, INDC(NDS)-0833, 2021). A site's number counts its element's sites in the structure's order.", "Spin–orbit coupling is left out, which can move the gradients at and beside Ir. In our tests it moved some heavy elements' by next to nothing, and Bi's in Bi₂Se₃ by over half."], "caution": "Some of these results are doubtful; see the notes after them.", "structure": {"cell": {"a": 5.719, "b": 9.693, "c": 14.888}, "sites": [["La", "8i", 0, 0, 0.3753], ["Ir", "4a", 0, 0, 0], ["Ir", "8e", 0.25, 0.25, 0], ["Ir", "8f", 0.25, 0.25, 0.25], ["Ga", "16m", 0, 0.1585, 0.13]], "relaxed_in": "r²SCAN", "starting_structure": "a calculated one from the Alexandria database"}, "values": {"sites": {"La": {"Vzz_1e21_V_per_m2": -9.67, "asymmetry": 0.88, "isotope": "139La", "quadrupole_coupling_size_MHz": 48.2, "highest_NQR_line_MHz": 9.45}, "Ir1": {"Vzz_1e21_V_per_m2": -9.31, "asymmetry": 0.78, "Vzz_axis": "along b", "isotope": "191Ir", "quadrupole_coupling_size_MHz": 184, "highest_NQR_line_MHz": 101}, "Ir2": {"Vzz_1e21_V_per_m2": -22.4, "asymmetry": 0.4, "Vzz_axis": "towards a neighbouring Ir", "isotope": "191Ir", "quadrupole_coupling_size_MHz": 443, "highest_NQR_line_MHz": 227}, "Ir3": {"Vzz_1e21_V_per_m2": -32.0, "asymmetry": 0.65, "Vzz_axis": "along a", "isotope": "191Ir", "quadrupole_coupling_size_MHz": 631, "highest_NQR_line_MHz": 337}, "Ga": {"Vzz_1e21_V_per_m2": -10.7, "asymmetry": 0.64, "isotope": "69Ga", "quadrupole_coupling_size_MHz": 44.3, "highest_NQR_line_MHz": 23.6}}}, "ground_state": {"method": "r²SCAN", "program": "dft", "energy_above_hull_meV_per_atom": 36, "magnetic_order": "none"}, "notes_on_the_results": {"notes": ["By Löwdin's projections in the DFT code, Ir1's d orbitals hold 8.05 electrons, and dxy + dx²−y² − (dxz + dyz)/2 − dz² is +0.17, with z along the axis of Vzz; Ir2's d orbitals hold 8.10 electrons, and dxy + dx²−y² − (dxz + dyz)/2 − dz² is +0.17, with z along the axis of Vzz; Ir3's d orbitals hold 8.15 electrons, and dxy + dx²−y² − (dxz + dyz)/2 − dz² is +0.19, with z along the axis of Vzz. These counts move charge from anions to cations, so they compare only between sites with like neighbours, and to about 0.03 electron. A positive imbalance makes Vzz more positive, but uneven p orbitals, which aren't counted, often outweigh it.", "The gradient at Ir1, Ir2 and Ir3 is less sure than the known error says.", "At La and Ga, a coarser mesh of k-points may change the gradient by up to a quarter, or by 0.04 × 10²¹ V/m² where it is small.", "Where the asymmetry is near 1, Vzz's sign and axis say little."]}, "run_times": {"this_property": ["r²SCAN single point with electric field gradients (11 atoms, 980 k-points): 58 s on 4 vCPUs (Intel Xeon).", "r²SCAN single point with electric field gradients on a coarser k-mesh as a check (11 atoms, 448 k-points): 35 s on 4 vCPUs (Intel Xeon).", "r²SCAN single point (11 atoms, 448 k-points): 55 s on 4 vCPUs (AMD EPYC).", "Together these used 9.9 vCPU-minutes."]}}